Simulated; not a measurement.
{"series": "added HX (2.7 per nm², or 4/3 for each (1×1) cell of the unreconstructed face), on a rearranged form of bare β-Si₃N₄(0001)", "what_changes": "the halogen X", "about": "These values are gathered from the members' own records, and the series may have further members that aren't given here. A pair of members is compared in the methods that have both. The methods disagree on it if two put it in opposite orders, each by more than any stated margin, and it's otherwise too close to tell if one is within that margin. Signs are counted likewise. A percentage is null where the mean size is within the margin. Agreement between methods doesn't show that they're right.", "quantities": [{"quantity": "the mean energy of HX(g) → HX(surface, split or whole), in eV", "methods_and_checks": ["r²SCAN+rVV10, on the lowest structures that a search on learned potentials and DFT's relaxations found. A mean or a change counts from the starting surface. RPBE, rev-vdW-DF2 and HSE06 are single points on the r²SCAN+rVV10 structures and lattice, and of those only rev-vdW-DF2 has dispersion. The cell keeps the untreated lattice, so a modified layer can be strained. Energies have no zero-point, thermal or spin–orbit terms, and none is a barrier. These values haven't been checked against measurements. The starting surface is a rearranged form, which a search with nothing added found below the surface as it was first made."], "members": [{"member": "F", "note": "Back bonds broken in the cell: 2. Added atoms that lie beneath a neighbour, other than H on N, O or a halogen: 0. Atoms other than H, N, O, S and halogens that lie over 1.2 Å from the starting places that they best match: 1 Si (up to 1.5 Å). Still whole: 0 of the 4 HF. New bonds among the surface's own atoms: 1 Si–N.", "r²SCAN+rVV10": -4.17, "RPBE": -3.48, "rev-vdW-DF2": -3.8, "HSE06": -4.0}, {"member": "Cl", "note": "Back bonds broken in the cell: 2. Added atoms that lie beneath a neighbour, other than H on N, O or a halogen: 0. Atoms other than H, N, O, S and halogens that lie over 1.2 Å from the starting places that they best match: 1 Si (up to 1.5 Å). Still whole: 0 of the 4 HCl. New bonds among the surface's own atoms: 1 Si–N.", "r²SCAN+rVV10": -3.56, "RPBE": -2.83, "rev-vdW-DF2": -3.26, "HSE06": -3.38}, {"member": "Br", "note": "Back bonds broken in the cell: 2. Added atoms that lie beneath a neighbour, other than H on N, O or a halogen: 0. Atoms other than H, N, O, S and halogens that lie over 1.2 Å from the starting places that they best match: 1 Si (up to 1.5 Å). Still whole: 0 of the 4 HBr. New bonds among the surface's own atoms: 1 Si–N.", "r²SCAN+rVV10": -3.49, "RPBE": -2.73, "rev-vdW-DF2": -3.19, "HSE06": -3.28}], "agreement": {"margin": 0.03, "all methods": {"on_each_member's_sign": {"agree": 3, "disagree": 0}, "on_each_pair's_order": {"agree": 3, "disagree": 0}}, "RPBE against r²SCAN+rVV10": {"on_each_member's_sign": {"agree": 3, "disagree": 0}, "on_each_pair's_order": {"agree": 3, "disagree": 0}, "mean_difference": 0.727, "mean_absolute_difference_as_percent_of_the_mean_size": 19.4, "mean_absolute_difference_in_changes_between_members_as_percent_of_their_mean_size": 10.3}, "rev-vdW-DF2 against r²SCAN+rVV10": {"on_each_member's_sign": {"agree": 3, "disagree": 0}, "on_each_pair's_order": {"agree": 3, "disagree": 0}, "mean_difference": 0.323, "mean_absolute_difference_as_percent_of_the_mean_size": 8.6, "mean_absolute_difference_in_changes_between_members_as_percent_of_their_mean_size": 10.3}, "HSE06 against r²SCAN+rVV10": {"on_each_member's_sign": {"agree": 3, "disagree": 0}, "on_each_pair's_order": {"agree": 3, "disagree": 0}, "mean_difference": 0.187, "mean_absolute_difference_as_percent_of_the_mean_size": 5.0, "mean_absolute_difference_in_changes_between_members_as_percent_of_their_mean_size": 5.9}}}, {"quantity": "the rise of the vacuum level over the slab's inside, in eV", "methods_and_checks": ["r²SCAN+rVV10, on the lowest structures that a search on learned potentials and DFT's relaxations found. A mean or a change counts from the starting surface. RPBE, rev-vdW-DF2 and HSE06 are single points on the r²SCAN+rVV10 structures and lattice, and of those only rev-vdW-DF2 has dispersion. The cell keeps the untreated lattice, so a modified layer can be strained. Energies have no zero-point, thermal or spin–orbit terms, and none is a barrier. These values haven't been checked against measurements. The starting surface is a rearranged form, which a search with nothing added found below the surface as it was first made. A rebuilt layer's shift of levels depends on the structure that its search ended in, which all the methods share. In 76 such layers a second search moved it by a mean 22% (0.24 eV) in r²SCAN+rVV10, and by up to 2 eV, with a change of sign. It moved 78 plain overlayers' shifts by a mean 4%, and seven of those by 0.05 to 0.5 eV."], "members": [{"member": "F", "r²SCAN+rVV10": -0.45, "RPBE": -0.44, "rev-vdW-DF2": -0.45, "HSE06": -0.42}, {"member": "Cl", "r²SCAN+rVV10": -0.44, "RPBE": -0.41, "rev-vdW-DF2": -0.45, "HSE06": -0.42}, {"member": "Br", "r²SCAN+rVV10": -0.41, "RPBE": -0.4, "rev-vdW-DF2": -0.44, "HSE06": -0.41}], "agreement": {"margin": 0.03, "all methods": {"on_each_member's_sign": {"agree": 3, "disagree": 0}, "on_each_pair's_order": {"agree": 0, "disagree": 0, "too_close_to_tell": 3}}, "RPBE against r²SCAN+rVV10": {"on_each_member's_sign": {"agree": 3, "disagree": 0}, "on_each_pair's_order": {"agree": 1, "disagree": 0, "too_close_to_tell": 2}, "mean_difference": 0.0167, "mean_absolute_difference_as_percent_of_the_mean_size": 3.8, "mean_absolute_difference_in_changes_between_members_as_percent_of_their_mean_size": null}, "rev-vdW-DF2 against r²SCAN+rVV10": {"on_each_member's_sign": {"agree": 3, "disagree": 0}, "on_each_pair's_order": {"agree": 0, "disagree": 0, "too_close_to_tell": 3}, "mean_difference": -0.0133, "mean_absolute_difference_as_percent_of_the_mean_size": 3.1, "mean_absolute_difference_in_changes_between_members_as_percent_of_their_mean_size": null}, "HSE06 against r²SCAN+rVV10": {"on_each_member's_sign": {"agree": 3, "disagree": 0}, "on_each_pair's_order": {"agree": 0, "disagree": 0, "too_close_to_tell": 3}, "mean_difference": 0.0167, "mean_absolute_difference_as_percent_of_the_mean_size": 3.8, "mean_absolute_difference_in_changes_between_members_as_percent_of_their_mean_size": null}}}, {"quantity": "the energy to take off NH₃(g), in eV", "methods_and_checks": ["r²SCAN+rVV10. Each value is one local removal from the lowest structure that a search found, with ligands from within 5 Å. What stays behind was only relaxed, so a value is an upper bound, and can jump by several eV between members with the atom that was within reach and how well its hole heals. All the methods share those structures, so their agreement doesn't make such a jump a trend in etching. None has been checked against a measurement. RPBE, rev-vdW-DF2 and HSE06 are single points on the r²SCAN+rVV10 structures and lattice, and of those only rev-vdW-DF2 has dispersion. The cell keeps the untreated lattice, so a modified layer can be strained. Energies have no zero-point, thermal or spin–orbit terms, and none is a barrier."], "members": [{"member": "F", "note": "Bonds cut: 3 Si–N and 3 N–H. It had none of its 3 ligands, and took 3 from other atoms.", "r²SCAN+rVV10": 9.84, "RPBE": 8.64, "rev-vdW-DF2": 9.39, "HSE06": 9.92}, {"member": "Cl", "note": "Bonds cut: 3 Si–N and 3 N–H. It had none of its 3 ligands, and took 3 from other atoms.", "r²SCAN+rVV10": 10.06, "RPBE": 8.78, "rev-vdW-DF2": 9.27, "HSE06": 10.01}, {"member": "Br", "note": "Bonds cut: 3 Si–N and 3 N–H. It had none of its 3 ligands, and took 3 from other atoms. With the rest in its lowest known form it would be 8.62 eV in r²SCAN+rVV10.", "r²SCAN+rVV10": 9.61, "RPBE": 8.36, "rev-vdW-DF2": 8.85, "HSE06": 9.56}], "agreement": {"margin": 0.03, "all methods": {"on_each_member's_sign": {"agree": 3, "disagree": 0}, "on_each_pair's_order": {"agree": 2, "disagree": 1}}, "RPBE against r²SCAN+rVV10": {"on_each_member's_sign": {"agree": 3, "disagree": 0}, "on_each_pair's_order": {"agree": 3, "disagree": 0}, "mean_difference": -1.24, "mean_absolute_difference_as_percent_of_the_mean_size": 12.6, "mean_absolute_difference_in_changes_between_members_as_percent_of_their_mean_size": 17.8}, "rev-vdW-DF2 against r²SCAN+rVV10": {"on_each_member's_sign": {"agree": 3, "disagree": 0}, "on_each_pair's_order": {"agree": 2, "disagree": 1}, "mean_difference": -0.667, "mean_absolute_difference_as_percent_of_the_mean_size": 6.8, "mean_absolute_difference_in_changes_between_members_as_percent_of_their_mean_size": 75.6}, "HSE06 against r²SCAN+rVV10": {"on_each_member's_sign": {"agree": 3, "disagree": 0}, "on_each_pair's_order": {"agree": 3, "disagree": 0}, "mean_difference": -0.00667, "mean_absolute_difference_as_percent_of_the_mean_size": 0.6, "mean_absolute_difference_in_changes_between_members_as_percent_of_their_mean_size": 28.9}}}]}